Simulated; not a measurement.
{"formula": "Nb2VSe4", "space_group": "C2/m", "property": "surface energy and work function", "of": {"face": "(1 0 0)", "termination": "half a plane of V, with Se at 1.27 Å beneath it as cut"}, "method": {"name": "r²SCAN on a slab", "program": "dft", "known_error": "In our r²SCAN tests on four faces of Fe and Ni, work functions were 0.25 to 1.0 eV too low, and Fe's mean surface energy matched measurement; other magnets' are untested."}, "notes": ["Those differ slightly, which adds to the error of any difference between the runs, and can by itself fail a check.", "The slab was started in the crystal's magnetic order, and no other was tried at the face.", "The surface stress is rough: in our test on one face of a metal, it went from 0.8 to 1.9 N/m with the mesh and the thickness.", "The moments are sizes, for each element's outermost atoms, however deep those lie. Each is within a sphere whose radius is about 0.4 of its atom's shortest bond, so a change in that bond at the face changes the value by that alone.", "The cut leaves half of one plane on each side, and a face that ends in a whole plane can have very different values.", "The cut breaks 13.4 V–Se (2.56 to 2.64 Å) and 4.5 Nb–V (3.22 Å) bonds per nm², for the two new faces together.", "The slab is bare and stoichiometric. A learned potential (PET-OMat) chose its cut and starting positions, from which r²SCAN relaxed it. A reconstruction may have been missed, and no other thickness was tried.", "The remaining notes are on the crystal's structure and ground state.", "Without a U, r²SCAN can turn an insulating sulfide or selenide with moments into a metal, as r²SCAN did GaV₄S₈ in our tests, though most such metals had no gap in HSE06 either.", "r²SCAN can give a metal moments that are too large, or that the real one lacks, and can choose the wrong order."], "caution": "The crystal's structure or ground state is in some doubt; see the notes after the results.", "values": {"surface_energy_J_per_m2": 0.87, "work_function_eV": 3.48, "tensile_surface_stress_averaged_over_directions_N_per_m": 0.0, "outer_atoms_move_out_from_slab_middle_A": {"V": -0.38}, "moment_within_spheres_of_topmost_atoms_μB": {"V": 2.29}, "their_moment_within_spheres_in_the_crystal_μB": {"V": 2.12}}, "structure": {"cell": {"a": 13.822, "b": 3.533, "c": 6.338, "beta": 115.88}, "sites": [["Nb", "4i", 0.2563, 0, 0.321], ["V", "2a", 0, 0, 0], ["Se", "4i", 0.1024, 0, 0.447], ["Se", "4i", 0.3632, 0, 0.022]], "relaxed_in": "r²SCAN", "starting_structure": "a calculated one from the Materials Project", "slab": {"atoms": 56, "thickness_A": 12.4, "surface_cell": {"a": 7.07, "b": 12.68, "gamma": 89.9}}}, "ground_state": {"method": "r²SCAN", "program": "dft", "energy_above_hull_meV_per_atom": 16, "magnetic_order": "antiferromagnetic"}, "notes_on_the_results": {"notes": ["The remaining notes are on the crystal's structure and ground state.", "In its magnetic order, a distortion shifts atoms by up to 0.01 Å, which is averaged out in the structure that is given."]}, "run_times": {"this_property": ["The learned potential PET-OMat, first guess at the structure, which DFT may not use (14 atoms): 9 s on 4 vCPUs (AMD EPYC).", "The learned potential PET-OMat, screening and relaxations of candidate slabs, 3 runs (at most 96 atoms): from 60 s (1 face) to 4.9 min (15 faces) on 16 vCPUs, summing to 7.2 min.", "r²SCAN relaxation in a fixed cell, 2 runs (spin-polarised, cell with vacuum, 6 steps): 88 s (28 atoms, 30 k-points) and 5.6 min (56 atoms, 18 k-points) on 16 vCPUs (AMD EPYC).", "r²SCAN relaxation in a fixed cell (56 atoms, 24 k-points, spin-polarised, cell with vacuum, 8 steps): 11 min on 32 vCPUs (AMD EPYC).", "r²SCAN single point, 5 runs (spin-polarised): from 52 s (28 atoms, 64 k-points, cell with vacuum) to 3.1 min (56 atoms, 40 k-points, cell with vacuum) on 16 vCPUs (AMD EPYC), summing to 10 min.", "r²SCAN single point, 2 runs (56 atoms, 40 k-points, spin-polarised, cell with vacuum): 5.8 to 8.5 min each on 32 vCPUs (AMD EPYC).", "r²SCAN relaxation in a fixed cell (56 atoms, 24 k-points, spin-polarised, cell with vacuum, 6 steps): 4.8 h on 16 vCPUs (AMD EPYC).", "Together these used 96 vCPU-hours.", "These runs were for 4 cuts of its faces together."]}}